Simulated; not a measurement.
{"material": "amorphous SiO₂/largely crystalline HfO₂ with an oxide layer of 75% In and 25% Ti", "family": "dipole layers between amorphous silica and largely crystalline hafnia", "design": {"dopant": "In", "codopant": "Ti", "share": 25}, "added_cations_1e14_per_cm2": {"In": 5.44, "Ti": 1.81}, "method": "Learned potentials made this structure. NEP89 quenched the two films, and PET-MAD relaxed them, and then, with every mass set to 25 u, melted the middle of the stack at 5000 K, held it at 3200 K for 4.5 ps, cooled it to 1400 K in 9 ps and then to 100 K, and relaxed it. r²SCAN at 500 eV (PAW, Γ point, dipole correction) then relaxed it for up to 12 steps, towards 0.12 eV/Å. Atoms tagged 0 stayed where the potentials put them, and those tagged 2 moved as one body. The undoped stacks' and crystalline oxides' values were calculated beforehand in the DFT code, with the same PAW files. A threshold shift is the vacuum step of a blank, which is the same stack with a layer of HfO₂, less this stack's.", "check_against_measurements": "This method missed its check: for six elements, differences between mean shifts were 0.32 V off, where 0.25 was allowed and predicting no change gives 0.44. That supports a large change's direction, and not its size. The other quantities are unchecked. No measured shift was compared for In. Measured with Ti alone, in other stacks: about +0.25 V for 1 nm of its oxide (Maeng et al., Applied Physics Letters 96, 082905, 2010).", "limits": "There is no silicon channel, gate metal or fixed charge, and the layer was put at the interface by hand. The potentials have no explicit long-range electrostatics. PET-MAD's energies favour large dipoles more than r²SCAN's do, so it probably exaggerates differences between layers. The slab's free faces can set its gap. The melt's height is fixed by an assumed volume for each oxide, which the added thickness mostly repeats.", "note": "This is one small glass. Its step scatters from glass to glass by 0.6 to 1.2 V, depending on the layer, so only the mean of many is a prediction. A state's shares are as the DFT code divides it among the atoms, and another division would give other shares.", "zero_of_the_shifts": "The blank only adds HfO₂ to HfO₂, which should shift nothing, yet its vacuum step lies 0.26 ± 0.05 V from that of the stack with no layer, for an unknown cause. So the zero of these shifts is unsure by about that much, and those from the blank were mostly more negative than the measured ones. This layer's mean shift is negative from the blank and positive from the stack with no layer, so the calculation doesn't show which way it moves a threshold.", "threshold_shift_of_all_cells_V": {"mean": -0.043, "standard_error": 0.065, "cells": 127, "mean_from_the_stack_with_no_layer": 0.22}, "r2SCAN": {"vacuum_step_hafnia_less_silica_eV": -1.226, "slab_gap_eV": 2.98, "highest_filled_state_shares": {"Si": 0.0, "O": 0.95, "Hf": 0.04, "In": 0.01, "Ti": 0.0}, "lowest_empty_state_shares": {"Si": 0.03, "O": 0.51, "Hf": 0.02, "In": 0.38, "Ti": 0.06}, "threshold_shift_V": -0.553, "largest_force_left_eV_per_angstrom": 0.111, "dopants": {"In": {"effective_coordination_number": 5.16, "oxygen_bond_angstrom": 2.157, "share_of_its_oxygens_on_Si": 0.28, "share_of_its_oxygens_on_Hf": 0.76}, "Ti": {"effective_coordination_number": 4.29, "oxygen_bond_angstrom": 1.851, "share_of_its_oxygens_on_Si": 0.56, "share_of_its_oxygens_on_Hf": 0.44}}, "Si_O_Si_bridges": 41, "oxygens_on_one_Si": 14, "O_O_bonds": 0}, "structure_from_the_learned_potentials": {"cell_angstrom": [10.5, 10.5, 29.0], "elements": "Si O O Si O O O O O O O O O O Si O O O O Si O Si O Si O O O Si O O Si O Si Si O O O O O Si O O Si Si Si Si Si O O O O O O Si Si O O O Si Si Si Si O O O O O O Si Si O O O O O Hf O O Hf Hf O O O Hf Hf O Hf O Hf O O Hf O O O O O O O O O O Hf Hf O Hf O Hf Hf Hf O O Hf O O O O O O O O Hf O O O O O O Hf O O Hf O Hf Hf O Hf O Hf Hf Hf O O O O O O O O In O In O Ti In O O O Ti In O In O O In", "tags": "011000001100101101111111010100100110011011101011111001101100001100000110122221121212221222111222221221211121111121112211121121211222111122212122111111111111111111111", "positions_angstrom": [[5.218, 5.362, 8.027], [1.901, 4.923, 18.151], [8.461, 3.813, 9.445], [4.324, 3.213, 6.138], [1.137, 1.319, 5.954], [6.629, 0.207, 6.157], [0.399, 10.289, 8.108], [4.559, 6.758, 7.468], [3.125, 1.318, 12.577], [0.493, 4.243, 16.086], [2.836, 3.386, 5.497], [2.194, 7.564, 6.684], [0.582, 8.418, 10.278], [7.838, 1.337, 8.274], [1.069, 2.795, 9.282], [9.685, 6.237, 10.026], [4.456, 1.588, 6.267], [8.769, 9.122, 9.368], [7.361, 5.44, 12.25], [8.016, 0.728, 14.833], [4.874, 6.297, 11.905], [4.646, 9.596, 9.361], [4.145, 10.186, 10.745], [7.215, 0.706, 11.894], [0.028, 6.51, 5.536], [7.171, 9.714, 11.314], [10.154, 7.907, 7.689], [0.236, 6.975, 11.014], [5.563, 3.87, 5.262], [4.366, 4.037, 7.561], [1.779, 0.354, 15.993], [4.326, 9.26, 6.316], [7.028, 4.199, 5.964], [9.641, 4.898, 9.139], [9.835, 7.028, 12.411], [3.38, 8.829, 8.68], [7.637, 2.713, 6.172], [5.66, 5.426, 9.64], [5.701, 1.134, 12.261], [1.472, 2.885, 6.233], [3.033, 3.995, 12.328], [7.336, 7.211, 10.683], [6.274, 6.056, 11.083], [0.607, 7.782, 6.366], [2.235, 2.574, 12.087], [0.201, 0.11, 6.487], [7.379, 8.7, 10.092], [8.328, 7.027, 14.407], [1.96, 2.336, 18.083], [8.109, 0.629, 13.212], [5.949, 8.632, 9.323], [1.792, 2.91, 7.824], [9.182, 0.542, 6.176], [8.652, 5.997, 13.138], [8.586, 2.174, 9.461], [9.522, 5.233, 7.586], [7.922, 1.704, 10.843], [2.05, 2.354, 10.471], [10.381, 8.952, 8.922], [7.81, 1.194, 6.672], [5.103, 0.162, 6.709], [3.623, 8.076, 7.255], [0.583, 4.305, 9.547], [10.191, 1.914, 9.339], [5.194, 0.178, 8.316], [0.514, 9.245, 5.652], [6.644, 5.122, 7.259], [0.252, 3.848, 5.76], [9.777, 5.136, 5.998], [4.312, 0.264, 12.261], [0.857, 2.662, 12.912], [8.309, 4.967, 5.276], [3.633, 9.836, 19.682], [5.493, 8.509, 21.913], [5.494, 5.79, 21.728], [1.996, 7.044, 23.31], [1.995, 5.791, 21.728], [5.466, 4.567, 18.248], [9.023, 6.083, 19.639], [5.491, 1.789, 23.302], [7.194, 9.934, 20.109], [3.741, 0.496, 23.666], [5.722, 7.33, 17.964], [7.242, 9.627, 22.199], [0.243, 4.382, 22.216], [1.99, 3.264, 21.92], [3.94, 8.433, 18.089], [7.24, 2.936, 23.736], [8.99, 1.789, 23.304], [8.993, 3.267, 21.923], [8.82, 9.935, 15.388], [3.657, 3.42, 18.341], [8.639, 2.184, 15.128], [7.242, 8.191, 23.732], [1.986, 0.54, 21.715], [8.997, 5.795, 21.735], [8.99, 0.542, 21.716], [1.995, 8.511, 21.912], [0.231, 4.644, 20.09], [0.241, 2.936, 23.738], [5.491, 0.538, 21.714], [7.33, 4.72, 20.05], [3.743, 4.379, 22.209], [1.945, 0.804, 19.534], [1.624, 10.268, 17.577], [5.61, 6.008, 19.68], [3.744, 8.192, 23.731], [2.015, 6.19, 19.705], [10.366, 2.98, 14.618], [0.242, 3.424, 18.401], [8.852, 7.403, 17.835], [3.733, 1.919, 19.864], [5.494, 7.043, 23.311], [2.045, 7.501, 17.912], [3.672, 4.633, 20.06], [3.268, 1.008, 15.767], [7.24, 0.494, 23.671], [3.746, 5.747, 23.683], [7.107, 1.932, 19.549], [9.097, 2.297, 18.017], [3.572, 4.32, 16.357], [3.744, 9.627, 22.195], [7.304, 7.256, 19.945], [3.85, 7.132, 19.735], [7.244, 5.748, 23.689], [0.367, 9.941, 20.031], [8.994, 8.514, 21.921], [0.236, 7.186, 19.805], [8.965, 0.899, 19.572], [5.493, 3.263, 21.917], [0.251, 5.748, 23.692], [1.99, 1.789, 23.303], [0.24, 1.952, 19.868], [5.443, 0.82, 19.573], [7.34, 8.677, 18.496], [7.2, 4.754, 16.25], [0.245, 9.629, 22.197], [0.238, 0.494, 23.672], [8.996, 7.046, 23.317], [2.046, 5.775, 16.295], [7.243, 4.381, 22.214], [5.723, 9.983, 18.008], [3.741, 2.937, 23.732], [0.248, 8.192, 23.731], [6.461, 0.697, 15.375], [4.317, 9.53, 13.272], [3.808, 6.912, 16.179], [0.337, 6.943, 15.815], [5.048, 1.928, 17.691], [7.374, 3.52, 18.108], [9.386, 4.757, 13.887], [3.322, 8.412, 14.605], [1.499, 9.474, 15.036], [4.964, 0.55, 16.377], [5.335, 5.525, 16.309], [0.698, 1.439, 15.575], [2.656, 6.467, 13.943], [9.208, 4.858, 18.034], [3.117, 5.786, 12.319], [9.061, 5.754, 16.087], [4.217, 9.321, 16.276], [9.994, 8.472, 14.708], [1.694, 6.352, 11.303], [8.941, 9.946, 18.202], [0.196, 8.686, 18.273]]}, "structure_after_r2SCAN": {"cell_angstrom": [10.5, 10.5, 29.0], "elements": "Si O O Si O O O O O O O O O O Si O O O O Si O Si O Si O O O Si O O Si O Si Si O O O O O Si O O Si Si Si Si Si O O O O O O Si Si O O O Si Si Si Si O O O O O O Si Si O O O O O Hf O O Hf Hf O O O Hf Hf O Hf O Hf O O Hf O O O O O O O O O O Hf Hf O Hf O Hf Hf Hf O O Hf O O O O O O O O Hf O O O O O O Hf O O Hf O Hf Hf O Hf O Hf Hf Hf O O O O O O O O In O In O Ti In O O O Ti In O In O O In", "tags": "011000001100101101111111010100100110011011101011111001101100001100000110122221121212221222111222221221211121111121112211121121211222111122212122111111111111111111111", "positions_angstrom": [[5.218, 5.362, 8.027], [2.05, 4.856, 17.955], [8.466, 3.817, 9.423], [4.324, 3.213, 6.138], [1.137, 1.319, 5.954], [6.629, 0.207, 6.157], [0.399, 10.289, 8.108], [4.559, 6.758, 7.468], [3.158, 1.276, 12.539], [0.629, 4.172, 15.914], [2.836, 3.386, 5.497], [2.194, 7.564, 6.684], [0.609, 8.41, 10.255], [7.838, 1.337, 8.274], [1.074, 2.776, 9.272], [9.706, 6.227, 10.019], [4.456, 1.588, 6.267], [8.781, 9.125, 9.366], [7.419, 5.393, 12.155], [8.134, 0.651, 14.721], [4.923, 6.309, 11.882], [4.664, 9.579, 9.342], [4.197, 10.194, 10.717], [7.244, 0.715, 11.859], [0.028, 6.51, 5.536], [7.144, 9.735, 11.256], [10.154, 7.907, 7.689], [0.287, 6.961, 10.972], [5.563, 3.87, 5.262], [4.366, 4.037, 7.561], [1.891, 0.29, 15.783], [4.326, 9.26, 6.316], [7.028, 4.199, 5.964], [9.656, 4.888, 9.133], [9.91, 7.029, 12.381], [3.38, 8.829, 8.68], [7.637, 2.713, 6.172], [5.666, 5.416, 9.628], [5.743, 1.147, 12.274], [1.472, 2.885, 6.233], [3.126, 3.941, 12.216], [7.354, 7.222, 10.668], [6.309, 6.046, 11.047], [0.607, 7.782, 6.366], [2.299, 2.529, 12.007], [0.201, 0.11, 6.487], [7.382, 8.703, 10.061], [8.363, 6.98, 14.307], [2.107, 2.268, 17.882], [8.239, 0.605, 13.1], [5.964, 8.607, 9.27], [1.792, 2.91, 7.824], [9.182, 0.542, 6.176], [8.697, 5.956, 13.055], [8.588, 2.182, 9.447], [9.522, 5.233, 7.586], [7.91, 1.742, 10.822], [2.104, 2.301, 10.4], [10.381, 8.952, 8.922], [7.81, 1.194, 6.672], [5.103, 0.162, 6.709], [3.623, 8.076, 7.255], [0.59, 4.284, 9.559], [10.191, 1.908, 9.332], [5.194, 0.178, 8.316], [0.514, 9.245, 5.652], [6.644, 5.122, 7.259], [0.252, 3.848, 5.76], [9.777, 5.136, 5.998], [4.372, 0.252, 12.231], [0.9, 2.663, 12.777], [8.309, 4.967, 5.276], [3.789, 9.782, 19.491], [5.649, 8.457, 21.7], [5.651, 5.738, 21.515], [2.153, 6.993, 23.097], [2.152, 5.739, 21.515], [5.608, 4.502, 18.051], [9.174, 6.033, 19.443], [5.647, 1.737, 23.089], [7.335, 9.878, 19.89], [3.898, 0.444, 23.453], [5.86, 7.269, 17.756], [7.398, 9.575, 21.986], [0.4, 4.33, 22.003], [2.147, 3.212, 21.707], [4.076, 8.372, 17.912], [7.396, 2.884, 23.523], [9.146, 1.737, 23.091], [9.149, 3.216, 21.71], [8.936, 9.842, 15.229], [3.792, 3.365, 18.135], [8.717, 2.114, 15.069], [7.398, 8.139, 23.519], [2.143, 0.489, 21.502], [9.153, 5.744, 21.522], [9.146, 0.49, 21.502], [2.151, 8.459, 21.699], [0.388, 4.593, 19.888], [0.397, 2.884, 23.524], [5.648, 0.486, 21.501], [7.482, 4.663, 19.835], [3.899, 4.327, 21.996], [2.097, 0.749, 19.33], [1.756, 10.213, 17.365], [5.757, 5.95, 19.47], [3.901, 8.141, 23.518], [2.156, 6.13, 19.5], [10.424, 2.923, 14.492], [0.397, 3.361, 18.21], [8.99, 7.344, 17.615], [3.887, 1.867, 19.661], [5.65, 6.991, 23.098], [2.183, 7.44, 17.702], [3.819, 4.579, 19.852], [3.38, 0.943, 15.542], [7.396, 0.443, 23.458], [3.903, 5.696, 23.47], [7.25, 1.873, 19.331], [9.249, 2.238, 17.837], [3.704, 4.257, 16.155], [3.9, 9.576, 21.982], [7.455, 7.201, 19.729], [3.996, 7.065, 19.531], [7.4, 5.696, 23.476], [0.522, 9.883, 19.818], [9.15, 8.462, 21.708], [0.38, 7.134, 19.596], [9.116, 0.837, 19.366], [5.65, 3.211, 21.704], [0.407, 5.697, 23.479], [2.146, 1.737, 23.09], [0.396, 1.892, 19.668], [5.592, 0.765, 19.363], [7.471, 8.622, 18.28], [7.335, 4.677, 16.055], [0.401, 9.578, 21.984], [0.395, 0.442, 23.459], [9.152, 6.994, 23.104], [2.161, 5.714, 16.091], [7.399, 4.33, 22.001], [5.857, 9.924, 17.795], [3.897, 2.885, 23.519], [0.404, 8.14, 23.518], [6.567, 0.581, 15.191], [4.424, 9.483, 13.189], [3.948, 6.84, 15.981], [0.456, 6.878, 15.612], [5.177, 1.864, 17.48], [7.519, 3.456, 17.893], [9.452, 4.708, 13.755], [3.418, 8.324, 14.46], [1.597, 9.416, 14.826], [5.062, 0.487, 16.185], [5.469, 5.441, 16.111], [0.807, 1.377, 15.38], [2.692, 6.369, 13.836], [9.364, 4.8, 17.847], [3.172, 5.729, 12.222], [9.166, 5.733, 15.952], [4.294, 9.261, 16.112], [10.11, 8.4, 14.488], [1.745, 6.326, 11.218], [9.084, 9.886, 18.006], [0.34, 8.63, 18.053]]}, "run_times": ["melt and quench of 2 cells with the learned potential PET-MAD, 64 runs (165 atoms): 2,012 to 5,506 s each on 4 vCPUs (AMD EPYC, Intel Xeon).", "r²SCAN relaxation, 127 runs (165 atoms): 102 to 1,129 s each on 16 vCPUs (AMD EPYC, Intel Xeon).", "HSE06 single point, 4 runs (165 atoms): 474 to 1,427 s each on 16 vCPUs (AMD EPYC, Intel Xeon)."]}